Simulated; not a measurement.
{"reaction": "[WF₅(OH)] + e⁻ ⇌ [WF₅(OH)]⁻", "what": "Reduction of W(VI) with 5 × fluoride, at a net charge of 0, to W(V), with no proton", "ligand": {"name": "fluoride", "as_a_neutral_molecule": "HF", "SMILES_without_its_movable_protons,_and_with_its_donors_numbered": "[F-:1]"}, "about": "An equilibrium in water at 25 °C and infinite dilution, of the sort that decides what wet etches, cleans and polishes dissolve and keep in solution. A complex here has one central atom, and is given in its lowest form found, with whatever number of bound waters that has. Ions and ligands are crossed to fill series, so many of these species would really precipitate, polymerise or react further, or form too slowly to be seen, and none of that is considered.", "series": ["Reduction of M(VI) with 5 × fluoride, at a net charge of 0, to M(V), with no proton", "Reduction of W(VI) with 5 × L, at a net charge of 0, to W(V), with no proton", "Reduction of W(VI) with n × fluoride, at a net charge of 0, to W(V), with no proton", "Reduction of W(VI) with 5 × fluoride, at a net charge of q, to W(V), with no proton"], "method": {"solvent": "There are two models of the water, both inside a continuum. The fuller one gives each solute 12 explicit outer waters, beyond any that are bound to its centre. The other has no outer waters. The continuum has no hydrogen bonds, and hydrates small or highly charged ions too weakly, so without outer waters a reaction that neutralises charge is often too favourable by many powers of ten.", "structures": "The learned potential OrbMol-v2, with a cheap continuum and corrections from DFT, searched the number of bound waters, the donors, the protons' places, the shape and the conformation. The lowest forms were then relaxed in B3LYP-D4 by PySCF, in C-PCM water with SMD's radii, with def2-SVP on H to F, def2-TZVP on heavier atoms (less the main groups' f functions), and diffuse functions on N, chalcogens and halogens. They were ranked by their free energy in ωB97M-V, the main method, less 8 kJ/mol for each bound water, which is our estimate of its gain from outer waters. The lowest was given outer waters, as were any close second and any likely form with one or two more bound waters, which may last only among outer ones. The lowest of those was then taken, by that method and the potential's vibrations, or by DFT's own where those were in doubt. It's used in every method. The model with no outer waters uses the form from which that cluster was begun, which needn't be its own lowest. Except under its clusters, a species is described below as it is with no outer waters.", "outer_waters": "The learned potential searched about 250 arrangements of the outer waters on that form, and B3LYP-D4 relaxed the whole of the likeliest cluster in which the solute keeps its protons and ligands. Its vibrations are from one-sided differences of DFT's forces, less the potential's estimate of their anharmonic error. A solute X has the chemical potential of X(H₂O)₁₂, less that of (H₂O)₁₂ at a twelfth of the liquid's concentration. One minimum so stands for the liquid's many arrangements. Bound waters may come off as it relaxes, which leaves more than 12 outer ones, and those further ones are subtracted at water's own chemical potential. The solute's conformation isn't searched again among the waters, so it may keep an inner hydrogen bond that they would really open. A free ligand, or an ion with only water's ligands, usually has the mean of two or three independent searches. Any CCSD(T) value with outer waters is ωB97M-V's, plus what CCSD(T) changes in the reaction without them, in which each proton is for this counted as H₃O⁺ less H₂O. There is none if a species has another form among the waters.", "free_energies": "All methods share the terms for nuclear motion: a rigid rotor with B3LYP-D4's unscaled harmonic vibrations, from differences of its forces, with Grimme's free-rotor entropy for modes under about 100 cm⁻¹. Small imaginary wavenumbers, which waters' nearly free turns often give, count as real. The terms include the spin's multiplicity and the symmetry number, which for a complex and its clusters is that of its donors on the nearest ideal polyhedron, halved if it's chiral and its ligand isn't. A linear complex has the whole molecule's, if that is larger. Other forms, conformers and orbital degeneracy aren't counted. Solutes are at 1 mol/L, and water is the pure liquid.", "stand_ins": "So it searched again, with a closed-shell element standing in for the centre, for the outer waters of [WF₅(OH)], and for the forms and outer waters of [WF₅(OH)]⁻. DFT relaxed both results with the real element, and the second was taken if it was clearly lower or a new form.", "energies": "Final energies are single points by PySCF, in the def2-TZVPD basis with density fitting, in SMD's continuum of water at 25 °C, with SMD18's radii for Br and I and at least 2 Å for each metal. Elements past Kr have def2's scalar-relativistic core potentials, and there is no other relativity, no spin–orbit coupling and no counterpoise correction. The second continuum is C-PCM, with 1.2 times the van der Waals radii (1.32 Å for H, and at least 2.4 Å for metals) and no surface tensions. The values in a vacuum are on the same structures. There most ions with two or more negative charges don't bind their last electrons, which only the basis holds in. Open shells are unrestricted. Several fillings of the centre's open shell were tried where its levels lie close.", "water": "With outer waters, a water molecule's chemical potential is the step from (H₂O)₁₂ to (H₂O)₁₃, by the means of about 16 searches of each. Without them, it's that of one molecule in the continuum, at 55.34 mol/L.", "protons": "With outer waters, the proton's chemical potential is calculated, as the step from (H₂O)₁₂ to H⁺(H₂O)₁₂. Without them it isn't calculated: its hydration free energy is −1112.5 kJ/mol, which Tissandier and colleagues derived from measurements (as given by Kelly, Cramer and Truhlar, J. Phys. Chem. B 111, 408).", "electrons": "The electron is at the standard hydrogen electrode, with H₂ gas at 1 bar calculated in the same method.", "properties": "Charges, spins and Wiberg's bond orders are of ωB97M-V's orbitals in SMD, in intrinsic atomic orbitals that are built on the free atoms' Hartree–Fock orbitals. The frontier levels are that calculation's too, where the lowest empty one is often a diffuse state, and the dipole is about the centre of mass.", "tests": "Of 464 species that were searched again with twice the starts, 13 came out over 14 kJ/mol lower with outer waters, which is 2.5 powers of ten in a constant, and 13 as much higher. The largest fall was 25 kJ/mol. Of 925 searches of outer waters on ions that had several, 1 ended over 25 kJ/mol above their middle one, or the lower of two. Such a stray is left out, but wouldn't be noticed in a complex with a ligand, which nearly always has only one. In 189 reactions with no outer waters, ωB97M-V/def2-QZVPPD was 2.9 kJ/mol from the main method on average (4.2% of their free energies' mean size). In 189 reactions with no outer waters, ωB97M-V by Psi4 was 0.9 kJ/mol from the main method on average (1.3% of their free energies' mean size).", "runs": "The runs below include those on rival forms, whose warnings needn't apply to the forms that are used."}, "doubts": ["Some of these results are doubtful; see the notes after them."], "no_value_with_outer_waters": "No cluster of [WF₅(OH)] lasted in DFT: in 5 attempts, a hydroxide or hydronium ion split off.", "results": [{"model": "with no outer waters", "equation": "[WF₅(OH)] + e⁻ ⇌ [WF₅(OH)]⁻", "known_error": "Against 76 potentials that were measured, or follow from measured constants, ωB97M-V's values with no outer waters were 0.47 V off on average (83% of their mean size), with a mean error of +0.43. The other methods' average misses were: PBE0-D3(BJ) 0.36, r²SCAN-D4 0.27, LC-ωPBE-D3(BJ) 0.44, CCSD(T) 0.29 (on 12). Between like-charged cases that differ only in the ion or the ligand, the 104 changes were off by 29% of their measured mean size, and 99% of the 83 of 0.2 V or more had the right sign. Within one oxidation state, the 46 changes were off by 18% of their measured mean size, and 100% of the 35 of 0.2 V or more had the right sign. The check of ωB97M-V, whose marks were 0.3 V, 50% and 85%, was missed. For the 5 with this case's charges, the mean error was +0.32, with a standard deviation of 0.23. Too few have this ion or this ligand to give an error for those.", "standard potential against the hydrogen electrode, in V": {"ωB97M-V": 0.68, "PBE0-D3(BJ)": 0.39, "r²SCAN-D4": 0.07, "LC-ωPBE-D3(BJ)": 0.57}, "agreement": "The 4 methods agree in sign, and span 0.61, or 90% of ωB97M-V's value. They share the structures and the model of the water, whose errors aren't in that spread.", "in_another_continuum": {"ωB97M-V in C-PCM": 0.76}}], "free_energy's_parts_kJ_per_mol, with H₂ as the reductant": {"ωB97M-V energy in a vacuum": 1249.9, "ωB97M-V SMD solvation": -179.2, "the protons' cited hydration": -1112.5, "B3LYP-D4 nuclear motion, with spin and symmetry": -23.4, "total with no outer waters": -65.3}, "species": [{"species": "[WF₅(OH)]", "spin": "singlet", "coordination_number": 6, "shape": "octahedral", "opposite_each_other": ["F and F", "F and F", "F and OH"], "bonds_to_the_centre": [{"donor": "F", "B3LYP-D4_lengths_Å": [1.871, 1.871, 1.871, 1.871, 1.891], "ωB97M-V_bond_orders": [0.75, 0.75, 0.75, 0.75, 0.68]}, {"donor": "OH", "B3LYP-D4_lengths_Å": [1.79], "ωB97M-V_bond_orders": [1.24]}], "ωB97M-V_charges_e": {"W": 2.47, "F, on average": -0.47, "OH": -0.1}, "most_positive_proton": {"on": "O", "ωB97M-V_charge_e": 0.483, "B3LYP-D4_bond_length_Å": 0.974}, "ωB97M-V_levels_eV": {"highest filled": -13.652, "lowest empty": -1.69}, "ωB97M-V_dipole_D": 6.94, "ωB97M-V_SMD_solvation_energy_kJ_per_mol": -39.3, "B3LYP-D4_zero_point_energy_kJ_per_mol": 63.2, "symmetry_number": 4, "searched": {"relaxations by the learned potential": 352, "constitutions ranked by DFT": 13, "forms that DFT began to relax": 8}, "other_forms": [{"form": "[WF₅(OH)(H₂O)]", "spin": "singlet", "shape": "pentagonal bipyramidal", "donors": {"F": 5, "H₂O": 1, "OH": 1}, "free_energy_above_it_with_no_outer_waters_kJ_per_mol": {"ωB97M-V": 21.7, "PBE0-D3(BJ)": 27.4, "r²SCAN-D4": 18.0, "LC-ωPBE-D3(BJ)": 32.6}}], "B3LYP-D4_harmonic_wavenumbers_cm⁻¹": "121 126 172 194 197 242 276 300 302 440 454 595 614 632 633 685 845 3740", "B3LYP-D4_atoms_Å": "W 0.000 0.000 0.000; F 1.864 0.135 0.078; F -0.149 1.731 0.694; F 0.152 -1.810 -0.451; F 0.107 -0.575 1.799; F -1.850 -0.211 0.177; O -0.093 0.544 -1.703; H -0.133 0.843 -2.629"}, {"species": "[WF₅(OH)]⁻", "spin": "doublet", "spins_tried": ["doublet"], "ωB97M-V_⟨S²⟩": 0.752, "coordination_number": 6, "shape": "octahedral", "opposite_each_other": ["F and F", "F and F", "F and OH"], "bonds_to_the_centre": [{"donor": "F", "B3LYP-D4_lengths_Å": [1.889, 1.89, 1.939, 1.94, 1.978], "ωB97M-V_bond_orders": [0.72, 0.72, 0.63, 0.62, 0.54]}, {"donor": "OH", "B3LYP-D4_lengths_Å": [1.923], "ωB97M-V_bond_orders": [0.87]}], "ωB97M-V_charges_e": {"W": 2.22, "F, on average": -0.56, "OH": -0.41}, "ωB97M-V_spin_on_the_centre": 0.87, "most_positive_proton": {"on": "O", "ωB97M-V_charge_e": 0.406, "B3LYP-D4_bond_length_Å": 0.974}, "ωB97M-V_levels_eV": {"highest filled": -8.044, "lowest empty": -0.28}, "ωB97M-V_dipole_D": 3.79, "ωB97M-V_SMD_solvation_energy_kJ_per_mol": -218.6, "B3LYP-D4_zero_point_energy_kJ_per_mol": 59.8, "symmetry_number": 4, "searched": {"relaxations by the learned potential": 352, "constitutions ranked by DFT": 12, "forms that DFT began to relax": 17}, "B3LYP-D4_harmonic_wavenumbers_cm⁻¹": "121 145 162 175 182 187 205 225 236 359 508 549 559 587 602 680 792 3721", "B3LYP-D4_atoms_Å": "W 0.000 0.000 0.000; F -0.026 0.408 -1.896; F -1.867 0.274 0.094; F 1.890 -0.033 -0.031; F 0.167 1.929 0.401; F 0.031 -0.402 1.898; O -0.160 -1.867 -0.431; H -0.182 -2.505 0.304", "its_clusters_with_outer_waters": [{"hydrogen_bonds_given_to_the_outer_waters": 1, "hydrogen_bonds_taken_from_them": 6, "ωB97M-V_charge_on_them_e": -0.14, "B3LYP-D4_bonds_to_the_centre_Å": {"F": [1.882, 1.895, 1.943, 1.946, 1.993], "OH": [1.906]}, "ωB97M-V_chemical_potential_less_that_with_no_outer_waters_kJ_per_mol": 17.0}], "the_first_cluster's_B3LYP-D4_atoms_Å": "W 0.000 0.000 0.000; F 0.365 0.429 -1.862; F -1.844 0.280 -0.333; F 1.842 -0.002 0.390; F 0.035 1.947 0.424; F -0.406 -0.347 1.868; O -0.016 -1.854 -0.441; H -0.218 -2.575 0.240; O -0.604 -3.797 1.229; H -1.315 -3.363 1.769; H -1.057 -4.481 0.711; O -3.564 -3.819 -1.375; H -3.374 -4.625 -0.872; H -2.722 -3.614 -1.856; O 2.406 -2.105 -4.314; H 1.510 -1.692 -4.352; H 2.291 -2.977 -4.754; O -1.242 -3.084 -2.625; H -0.651 -3.862 -2.755; H -0.829 -2.609 -1.869; O 0.728 -5.038 -2.850; H 0.694 -5.871 -2.355; H 1.333 -4.435 -2.339; O -0.166 -1.026 -4.209; H -0.615 -1.789 -3.779; H -0.016 -0.411 -3.467; O -3.917 -1.696 0.338; H -3.794 -2.459 -0.280; H -3.358 -0.989 -0.027; O 1.363 6.162 0.247; H 0.579 6.387 0.769; H 1.089 5.383 -0.293; O 0.709 3.954 -1.297; H -0.053 4.105 -1.876; H 0.438 3.216 -0.711; O 2.228 -3.078 -1.724; H 2.350 -2.649 -2.606; H 1.506 -2.574 -1.295; O -2.408 -2.263 2.563; H -3.011 -2.070 1.801; H -1.780 -1.519 2.553; O 1.982 -4.708 -5.286; H 1.481 -4.951 -4.471; H 1.333 -4.754 -6.004"}], "notes_on_the_results": {"doubts": ["[WF₅(OH)]⁻: Other clusters with outer waters were dropped as DFT relaxed them (in 4 attempts, a hydroxide or hydronium ion split off), so any that lasted may be untypical."]}, "run_times": ["a search by a learned potential (OrbMol-v2, with a cheap continuum), with single points by B3LYP-D4 in C-PCM water in PySCF, 2 runs (3 to 14 atoms): 18 to 117 s each on 8 vCPUs (AMD EPYC, Intel Xeon).", "relaxation of the likeliest forms by B3LYP-D4 in C-PCM water, in PySCF, 3 runs (11 atoms): 227 to 706 s each on 8 vCPUs (AMD EPYC, Intel Xeon).", "a search by a learned potential (OrbMol-v2, with a cheap continuum), with single points and forces by B3LYP-D4 in C-PCM water in PySCF, 2 runs (11 to 14 atoms): 106 to 172 s each on 8 vCPUs (Intel Xeon).", "relaxation of the likeliest forms by B3LYP-D4 in C-PCM water, in PySCF (3 atoms): 17 s on 4 vCPUs (AMD EPYC).", "vibrations by B3LYP-D4 in C-PCM water, in PySCF, 5 runs (2 to 11 atoms): 5 to 331 s each on 4 vCPUs (AMD EPYC, Intel Xeon).", "def2-TZVPD single points in PySCF, in four functionals in SMD water, and in ωB97M-V also in C-PCM and a vacuum, 8 runs (2 to 11 atoms): 5 to 260 s each on 4 vCPUs (AMD EPYC).", "a search of outer waters by a learned potential (OrbMol-v2, with a cheap continuum), 3 runs (44 to 47 atoms): 588 to 828 s each on 32 vCPUs (AMD EPYC, Intel Xeon).", "relaxation with outer waters by B3LYP-D4 in C-PCM water, in PySCF, 6 runs (44 to 47 atoms): 706 to 4,215 s each on 16 vCPUs (AMD EPYC, Intel Xeon).", "a search of outer waters by a learned potential (OrbMol-v2, with a cheap continuum), with a closed-shell stand-in for the centre, 3 runs (44 to 47 atoms): 962 to 1,325 s each on 32 vCPUs (AMD EPYC, Intel Xeon).", "a search by a learned potential (OrbMol-v2, with a cheap continuum and a closed-shell stand-in for the centre), with single points and forces by B3LYP-D4 in C-PCM water in PySCF (11 atoms): 186 s on 8 vCPUs (AMD EPYC).", "vibrations with outer waters by B3LYP-D4 in C-PCM water, in PySCF, 2 runs (44 atoms): 1,934 to 2,029 s each on 32 vCPUs (AMD EPYC, Intel Xeon).", "def2-TZVPD single points in PySCF, in three functionals in SMD water (44 atoms): 1,156 s on 16 vCPUs (AMD EPYC).", "relaxation by B3LYP-D4 in C-PCM water, in PySCF (2 atoms): 17 s on 4 vCPUs (AMD EPYC)."]}